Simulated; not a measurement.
{"series": "Ions by the loss of NH2 from M(NH2)(acac), in the gas", "what_changes": "the central atom, M", "about": "These values are gathered from the members' own records, and the series may have further members that aren't given here. A pair of members is compared in the methods that have both. The methods disagree on it if two put it in opposite orders, each by more than any stated margin, and it's otherwise too close to tell if one is within that margin. Signs are counted likewise. A percentage is null where the mean size is within the margin. Agreement between methods doesn't show that they're right.", "quantities": [{"quantity": "the threshold at 0 K of dissociative attachment, with the electron on what is lost, in eV", "methods_and_checks": ["A threshold is the least energy that an electron has to bring for the parts at rest, with no barrier or resonance calculated, and a negative one means that the step gives out energy. Single points in PySCF, in a triple-zeta basis with diffuse functions (quadruple zeta for CCSD(T)), on ωB97X-D3(BJ) structures, with a shared spin–orbit shift and, unless the value is vertical, zero-point energy. A member may never have been made. Each ion has the lowest form that any start reached. Other isomers weren't searched for, and may lie lower. Thresholds of attachment aren't checked against measurements."], "members": [{"member": "e⁻ + Pd(NH2)(acac) → Pd(acac) + NH2⁻", "ωB97M-V": 1.39, "PBE0-D3(BJ)": 1.6, "r²SCAN-D4": 1.82, "B2GP-PLYP-D3(BJ)": 1.56}, {"member": "e⁻ + Pt(NH2)(acac) → Pt(acac) + NH2⁻", "ωB97M-V": 2.83, "PBE0-D3(BJ)": 3.06, "r²SCAN-D4": 3.23, "B2GP-PLYP-D3(BJ)": 3.02}, {"member": "e⁻ + Cu(NH2)(acac) → Cu(acac) + NH2⁻", "note": "The double hybrid lies 0.66 eV outside the other functionals' range for this value. Either side may be wrong, as where one determinant describes a species badly.", "ωB97M-V": 1.68, "PBE0-D3(BJ)": 1.94, "r²SCAN-D4": 2.21, "B2GP-PLYP-D3(BJ)": 1.02}], "agreement": {"margin": 0.05, "all methods": {"on_each_member's_sign": {"agree": 3, "disagree": 0}, "on_each_pair's_order": {"agree": 2, "disagree": 1}}, "PBE0-D3(BJ) against ωB97M-V": {"on_each_member's_sign": {"agree": 3, "disagree": 0}, "on_each_pair's_order": {"agree": 3, "disagree": 0}, "mean_difference": 0.233, "mean_absolute_difference_as_percent_of_the_mean_size": 11.9, "mean_absolute_difference_in_changes_between_members_as_percent_of_their_mean_size": 3.5}, "r²SCAN-D4 against ωB97M-V": {"on_each_member's_sign": {"agree": 3, "disagree": 0}, "on_each_pair's_order": {"agree": 3, "disagree": 0}, "mean_difference": 0.453, "mean_absolute_difference_as_percent_of_the_mean_size": 23.1, "mean_absolute_difference_in_changes_between_members_as_percent_of_their_mean_size": 9.0}, "B2GP-PLYP-D3(BJ) against ωB97M-V": {"on_each_member's_sign": {"agree": 3, "disagree": 0}, "on_each_pair's_order": {"agree": 2, "disagree": 1}, "mean_difference": -0.1, "mean_absolute_difference_as_percent_of_the_mean_size": 17.3, "mean_absolute_difference_in_changes_between_members_as_percent_of_their_mean_size": 59.0}}}, {"quantity": "the threshold at 0 K of dissociative ionisation, in eV", "methods_and_checks": ["A threshold is the least energy that an electron has to bring for the parts at rest, with no barrier or resonance calculated, and a negative one means that the step gives out energy. Single points in PySCF, in a triple-zeta basis with diffuse functions (quadruple zeta for CCSD(T)), on ωB97X-D3(BJ) structures, with a shared spin–orbit shift and, unless the value is vertical, zero-point energy. A member may never have been made. Each ion has the lowest form that any start reached. Other isomers weren't searched for, and may lie lower. The check that follows covers only the members that are marked as within it. On 16 measured thresholds of dissociative ionisation (of halomethanes, three hydrides and three carbonyls), ωB97M-V is off by a mean of 0.25 eV (2.1%), which passes the limit of 3% that was set beforehand, as do its trends."], "members": [{"member": "e⁻ + Pd(NH2)(acac) → Pd(acac)⁺ + NH2 + 2 e⁻", "ωB97M-V": 9.72, "PBE0-D3(BJ)": 9.61, "r²SCAN-D4": 9.58, "B2GP-PLYP-D3(BJ)": 9.72}, {"member": "e⁻ + Pt(NH2)(acac) → Pt(acac)⁺ + NH2 + 2 e⁻", "ωB97M-V": 10.56, "PBE0-D3(BJ)": 10.54, "r²SCAN-D4": 10.58, "B2GP-PLYP-D3(BJ)": 10.66}, {"member": "e⁻ + Cu(NH2)(acac) → Cu(acac)⁺ + NH2 + 2 e⁻", "ωB97M-V": 10.08, "PBE0-D3(BJ)": 9.96, "r²SCAN-D4": 10.0, "B2GP-PLYP-D3(BJ)": 10.07}], "agreement": {"margin": 0.05, "all methods": {"on_each_member's_sign": {"agree": 3, "disagree": 0}, "on_each_pair's_order": {"agree": 3, "disagree": 0}}, "PBE0-D3(BJ) against ωB97M-V": {"on_each_member's_sign": {"agree": 3, "disagree": 0}, "on_each_pair's_order": {"agree": 3, "disagree": 0}, "mean_difference": -0.0833, "mean_absolute_difference_as_percent_of_the_mean_size": 0.8, "mean_absolute_difference_in_changes_between_members_as_percent_of_their_mean_size": 11.9}, "r²SCAN-D4 against ωB97M-V": {"on_each_member's_sign": {"agree": 3, "disagree": 0}, "on_each_pair's_order": {"agree": 3, "disagree": 0}, "mean_difference": -0.0667, "mean_absolute_difference_as_percent_of_the_mean_size": 0.8, "mean_absolute_difference_in_changes_between_members_as_percent_of_their_mean_size": 19.0}, "B2GP-PLYP-D3(BJ) against ωB97M-V": {"on_each_member's_sign": {"agree": 3, "disagree": 0}, "on_each_pair's_order": {"agree": 3, "disagree": 0}, "mean_difference": 0.03, "mean_absolute_difference_as_percent_of_the_mean_size": 0.4, "mean_absolute_difference_in_changes_between_members_as_percent_of_their_mean_size": 13.1}}}, {"quantity": "the threshold at 0 K of dissociative attachment, with the electron on what remains, in eV", "methods_and_checks": ["A threshold is the least energy that an electron has to bring for the parts at rest, with no barrier or resonance calculated, and a negative one means that the step gives out energy. Single points in PySCF, in a triple-zeta basis with diffuse functions (quadruple zeta for CCSD(T)), on ωB97X-D3(BJ) structures, with a shared spin–orbit shift and, unless the value is vertical, zero-point energy. A member may never have been made. Each ion has the lowest form that any start reached. Other isomers weren't searched for, and may lie lower. Thresholds of attachment aren't checked against measurements."], "members": [{"member": "e⁻ + Pd(NH2)(acac) → Pd(acac)⁻ + NH2", "ωB97M-V": 1.24, "PBE0-D3(BJ)": 1.46, "r²SCAN-D4": 1.74, "B2GP-PLYP-D3(BJ)": 1.27}, {"member": "e⁻ + Pt(NH2)(acac) → Pt(acac)⁻ + NH2", "ωB97M-V": 2.41, "PBE0-D3(BJ)": 2.45, "r²SCAN-D4": 2.43, "B2GP-PLYP-D3(BJ)": 2.49}, {"member": "e⁻ + Cu(NH2)(acac) → Cu(acac)⁻ + NH2", "note": "The double hybrid lies 0.66 eV outside the other functionals' range for this value. Either side may be wrong, as where one determinant describes a species badly.", "ωB97M-V": 2.05, "PBE0-D3(BJ)": 2.07, "r²SCAN-D4": 2.22, "B2GP-PLYP-D3(BJ)": 1.4}], "agreement": {"margin": 0.05, "all methods": {"on_each_member's_sign": {"agree": 3, "disagree": 0}, "on_each_pair's_order": {"agree": 3, "disagree": 0}}, "PBE0-D3(BJ) against ωB97M-V": {"on_each_member's_sign": {"agree": 3, "disagree": 0}, "on_each_pair's_order": {"agree": 3, "disagree": 0}, "mean_difference": 0.0933, "mean_absolute_difference_as_percent_of_the_mean_size": 4.9, "mean_absolute_difference_in_changes_between_members_as_percent_of_their_mean_size": 17.1}, "r²SCAN-D4 against ωB97M-V": {"on_each_member's_sign": {"agree": 3, "disagree": 0}, "on_each_pair's_order": {"agree": 3, "disagree": 0}, "mean_difference": 0.23, "mean_absolute_difference_as_percent_of_the_mean_size": 12.1, "mean_absolute_difference_in_changes_between_members_as_percent_of_their_mean_size": 41.0}, "B2GP-PLYP-D3(BJ) against ωB97M-V": {"on_each_member's_sign": {"agree": 3, "disagree": 0}, "on_each_pair's_order": {"agree": 3, "disagree": 0}, "mean_difference": -0.18, "mean_absolute_difference_as_percent_of_the_mean_size": 13.3, "mean_absolute_difference_in_changes_between_members_as_percent_of_their_mean_size": 62.4}}}]}